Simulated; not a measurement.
{"formula": "LaNbO4", "space_group": "I4_1/a", "property": "point defect", "of": {"defect": "Zr on La's site"}, "method": {"name": "r²SCAN supercell at one k-point, searched from several starting structures in PBEsol, corrected for its size, and set against HSE06's band edges", "program": "VASP 6.6.1, with our DFT code for the band edges and the permittivity, and pydefect 0.10.1 for the correction", "known_error": "Twenty donors' levels were 0.15 eV from measured ones on average, but the seven deeper than 0.1 eV were 0.4 off and the worst 1.4; formation energies were 0.5 eV off for Schottky and Frenkel pairs, nearly all in halides, and a like calculation of neutral oxygen vacancies was 0.8 eV off."}, "notes": ["Charges from +1 to −1 were calculated, in a supercell of 60 atoms whose images lie 10.3 Å apart. There, at one mean-value k-point, away from Γ, VASP relaxed eight defect structures with PBEsol, and then, with r²SCAN, the best at each charge that the defect held. A relaxation stops, often at its first step in the second functional, once it is predicted to gain under 4 meV more in the first or 8 meV in the second, and that gain is counted. One that runs out of steps may have up to 50 meV left. The size correction (after Kumagai and Oba) uses a static permittivity of 13.6 to 18.4 by axis.", "Places off the site weren't searched at a charge of +1, and so small an ion may lie lower at one. Only the nearest neighbours are listed, so longer bonds may be left out. In such a compound of Nb, HSE06's gap may be too wide as well as too narrow, and the levels' depths err with it. The edges' error also passes into the formation energies of charged states, and of those with a shallow or localised carrier.", "The remaining notes are on the crystal's structure and ground state.", "In a wide-gap oxide of Ti, V, Nb, Ta, Mo or W, the gap in r²SCAN is typically 0 to 15% below the measured edge of absorption, by our tests."], "caution": "Some of these results are doubtful; see the notes after them.", "structure": {"origin_choice": 2, "cell": {"a": 5.406, "c": 11.625}, "sites": [["La", "4a", 0, 0.25, 0.125], ["Nb", "4b", 0, 0.25, 0.625], ["O", "16f", 0.1609, 0.0067, 0.7109]], "relaxed_in": "r²SCAN", "starting_structure": "a calculated one from the Materials Project"}, "values": {"host_band_gap_eV": 5.78, "stable_charges": [1, 0], "further_charges_may_be_stable": true, "transition_levels": [{"charges": "+1/0", "above_valence_band_eV": 4.63, "below_conduction_band_eV": 1.14, "kind": "electron localised at the defect"}], "formation_energy_with_fermi_level_at_valence_band_top_eV": {"+1": -3.1, "0": 1.54}, "formation_energy_with_fermi_level_in_mid_gap_eV": -0.21, "growth_for_these_energies": {"favours_the_defect": "most", "chemical_potentials_from_elements_at_0_K_eV": {"Zr": -4.17, "La": -5.11}, "in_equilibrium_with": ["solid NbO₂ from the Materials Project", "solid ZrO₂ from the Materials Project"]}, "unpaired_electrons": {"+1": 0, "0": 1}, "capture_of_a_carrier": {"charge_before": 0, "captures": "hole", "zero_phonon_line_eV": 4.63, "relaxation_energy_eV": 0.89, "mean_phonon_energy_meV": 78, "huang_rhys_factor": 11.3, "classical_barrier_to_nonradiative_capture_eV": 3.96, "emission_peak_if_radiative_eV": 3.75, "emission_width_at_300_K_eV": 0.65}}, "ground_state": {"method": "r²SCAN", "program": "our DFT code", "energy_above_hull_meV_per_atom": 0, "magnetic_order": "none"}, "notes_on_the_results": {"notes": ["Aligned by the mean electrostatic potential, HSE06's valence-band top lies 0.69 eV below r²SCAN's, and its conduction-band bottom 0.45 eV above r²SCAN's, whose gap is 4.63 eV with the supercell's settings. Unless it is said below, a deep level stays put while those edges move, so its depth changes by that edge's shift.", "At the level (+1/0) the electron is localised on a single Nb (one with 6 O neighbours). Its energy is taken from the orbital that it fills, in the distorted cell with that orbital empty, since r²SCAN would spread it out, and moves with the conduction-band bottom from r²SCAN to HSE06. It isn't known whether the defect can turn negative, since no starting structure put a second electron into the first one's distortion.", "At a charge of +1, it has 8 O at 2.23 to 2.31 Å, where La had 8 O at 2.51 Å. At a charge of 0 the defect has the localised electron. 75% of its orbital is on one Nb. The Nb's 6 bonds to O, of 1.87 to 2.85 Å, change by between −0.05 and +0.09 Å.", "At a charge of 0 the defect can capture a hole from the valence-band top, which frees 4.63 eV. The atoms then move, by 1.7 amu^½ Å in mass-weighted distance, and give 0.89 eV to phonons, so the emission peaks at 3.75 eV. Of that relaxation, 0.28 eV is the correction for the cell's size, mostly for the ions' polarisation beyond it. The motion and its forces are only those within the cell. By the forces that set off that motion, the phonons' mean energy is 78 meV, and so the Huang–Rhys factor is 11. That makes the band 0.62 eV wide at half its height in the cold, and 0.65 eV at 300 K. The two states' parabolas cross 4.0 eV up, which is the classical barrier to capture without light. Any error in HSE06's gap passes into these energies. Stiff modes rule the phonons' mean energy, so the Huang–Rhys factor is a lower bound. The hole is taken from its band's edge, though by this method it first traps itself in this crystal, by 0.49 eV, which would lower the zero-phonon line by as much. In our tests in GaN, this method's emission peaks were 0.15 to 0.9 eV too low.", "Where Zr has a partly filled d or f shell, its levels are less sure, since r²SCAN misplaces such a shell. At a charge of −1 the extra electrons spread widely from each of the search's usual starting structures that settled in PBEsol, whose conduction band lies too low. So four distorted starting structures were relaxed again at a k-point where that band lies 0.08 eV higher. None gave a settled structure with those electrons localised in the gap. A DX centre isn't ruled out.", "These further numbers aren't settled. A state at a charge of −1 isn't counted, since this method can't put a further, loosely held electron on the same footing as the trapped first one. If it is counted, then by r²SCAN's own states, at +1, 0 and −1, without the trapped one, (0/−1) lies 0.17 eV below the conduction-band bottom. A carrier in a wide orbital is counted from its band edge there, and moves with it from r²SCAN to HSE06. The energy of so spread an electron depends on the cell. At its one k-point, the perfect crystal's lowest empty level lies 0.00 eV above the conduction-band bottom.", "By this method an electron also traps itself in the perfect crystal, by 0.74 eV, so no more than the rest of its depth binds it to the defect.", "O₂ is taken as no richer than at 1000 K and 1 bar, and all else is at 0 K. With the Fermi level less than 3.10 eV above the valence-band top its energy is below zero, so it would form until it had pushed the Fermi level back."]}, "run_times": {"this_property": ["Our DFT code, r²SCAN single point (12 atoms, 75 k-points): 7 s on 4 vCPUs (AMD EPYC).", "Our DFT code, HSE06 single point with band energies (12 atoms, 32 k-points, bands at 4 k-points): 38 s on 16 vCPUs (AMD EPYC).", "Our DFT code, r²SCAN single point with band energies (12 atoms, 128 k-points, bands at 4 k-points): 9 s on 4 vCPUs (AMD EPYC).", "Our DFT code, r²SCAN DFPT Γ-point phonons, permittivity and Born charges with their ground state (12 atoms, 75 k-points, further k-points of its own for the field's response): 29 s on 16 vCPUs (AMD EPYC).", "pydefect, finite-size charge corrections, 16 runs: 2 to 4 s each on 4 vCPUs (AMD EPYC), summing to 44 s.", "Its runs, timed or not, include those on the perfect crystal, and any on an element, but not those behind its hull of competing phases."]}}